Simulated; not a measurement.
{"formula": "TlIn2AcI6", "space_group": "R3", "property": "electric field gradients and quadrupole couplings", "method": {"name": "r²SCAN+rVV10", "program": "dft", "known_error": "In our tests on 74 crystals, 83 quadrupole couplings of various elements lay typically 10% from the measured ones, and within 25% four times in five, though small ones can be far off."}, "notes": ["The gradients are for atoms at rest. Vzz is the tensor's principal value of largest size. A coupling is the size of eQVzz/h, for the isotope's tabulated quadrupole moment Q (Stone, IAEA, INDC(NDS)-0833, 2021). A site's number counts its element's sites in the structure's order.", "Spin–orbit coupling is left out, which can move the gradients at and beside Tl, In and I. In our tests it moved some heavy elements' by next to nothing, and Bi's in Bi₂Se₃ by over half.", "We haven't compared a gradient at Tl and Ac with measurement, so the known error doesn't cover it.", "The remaining notes are on the crystal's structure and ground state.", "Without spin–orbit coupling, the gap in r²SCAN+rVV10 of a halide of Tl or Pb is typically about 10% too narrow.", "With spin–orbit coupling a gap in r²SCAN+rVV10 is usually too narrow, so it needn't be nearer the real one than the gap without."], "caution": "The crystal's structure or ground state is in some doubt; see the notes after the results.", "values": {"sites": {"Tl": {"Vzz_1e21_V_per_m2": 5.75, "asymmetry": 0.0}, "In1": {"Vzz_1e21_V_per_m2": 0.34, "asymmetry": 0.0, "isotope": "115In", "quadrupole_coupling_size_MHz": 6.36, "highest_NQR_line_MHz": 1.06}, "In2": {"Vzz_1e21_V_per_m2": 0.26, "asymmetry": 0.0, "isotope": "115In", "quadrupole_coupling_size_MHz": 4.79, "highest_NQR_line_MHz": 0.798}, "Ac": {"Vzz_1e21_V_per_m2": 1.33, "asymmetry": 0.0}, "I1": {"Vzz_1e21_V_per_m2": -8.69, "asymmetry": 0.7, "Vzz_axis": "at 86° to its shortest bond (to Ac)", "isotope": "127I", "quadrupole_coupling_size_MHz": 145, "highest_NQR_line_MHz": 40.2}, "I2": {"Vzz_1e21_V_per_m2": -8.74, "asymmetry": 0.52, "Vzz_axis": "at 67° to its shortest bond (to Ac)", "isotope": "127I", "quadrupole_coupling_size_MHz": 145, "highest_NQR_line_MHz": 41.6}}}, "structure": {"cell": {"a": 8.772, "c": 21.362}, "sites": [["Tl", "3a", 0, 0, 0], ["In", "3a", 0, 0, 0.2086], ["In", "3a", 0, 0, 0.7247], ["Ac", "3a", 0, 0, 0.5161], ["I", "9b", 0.0104, 0.3865, 0.773], ["I", "9b", 0.0557, 0.6823, 0.2818]], "relaxed_in": "r²SCAN+rVV10", "starting_structure": "a calculated one from the Alexandria database"}, "ground_state": {"method": "r²SCAN+rVV10", "program": "dft", "energy_above_hull_meV_per_atom": 91, "magnetic_order": "none"}, "notes_on_the_results": {"notes": ["By Löwdin's projections, I1's p orbital along the axis of Vzz holds 1.81 electrons, and the two across it 1.72 each on average; I2's p orbital along the axis of Vzz holds 1.81 electrons, and the two across it 1.72 each on average. These counts move charge from anions to cations, so they compare only between sites with like neighbours, and to about 0.03 electron. In our tests an imbalance of under 0.2 electron followed the gradient poorly.", "The remaining notes are on the crystal's structure and ground state.", "The crystal's relaxation moved far from the starting structure."]}, "run_times": {"this_property": ["r²SCAN+rVV10 single point with electric field gradients (10 atoms, 98 k-points): 87 s on 4 vCPUs (Intel Xeon).", "r²SCAN+rVV10 single point (10 atoms, 98 k-points): 2.0 min on 4 vCPUs (Intel Xeon).", "Together these used 14 vCPU-minutes."]}}